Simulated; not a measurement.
{"formula": "Ti5CN4", "space_group": "R-3m", "property": "vacancy", "of": {"defect": "C vacancy", "charge": 0}, "method": {"name": "r²SCAN supercell, relaxed in a fixed cell", "program": "dft", "known_error": "In 25 pure metals the vacancy's energy was 0.3 eV from the measured one on average and up to 1.1 eV off; no alloy or metallic compound was checked, and of magnetic compounds only two oxides, whose O vacancies were 0.3 and 0.9 eV too high."}, "notes": ["It is in a supercell of 90 atoms that repeats every 9.0 Å.", "In the compound the chemical potential of C is at most its element's, and wherever it is lower, the vacancy costs less by as much."], "structure": {"cell": {"a": 3.007, "c": 36.798}, "sites": [["Ti", "3a", 0, 0, 0], ["Ti", "6c", 0, 0, 0.1998], ["Ti", "6c", 0, 0, 0.3994], ["C", "3b", 0, 0, 0.5], ["N", "6c", 0, 0, 0.0988], ["N", "6c", 0, 0, 0.3001]], "relaxed_in": "r²SCAN", "starting_structure": "a calculated one from the Materials Project"}, "values": {"formation_energy_with_its_atom_put_in_its_element_eV": 1.14, "the_same_with_no_atom_moved_eV": 1.83, "element_as": "graphite (space group P6_3/mmc)", "change_of_net_moment_muB": 0.0}, "ground_state": {"method": "r²SCAN", "program": "dft", "energy_above_hull_meV_per_atom": 11, "magnetic_order": "none"}, "notes_on_the_results": {"notes": ["Relaxing moves the nearest atoms: 6 Ti by 0.12 Å outwards.", "A learned potential (PET-OMat) gave DFT its first guess, and found no other low minimum by pushing the atoms around this vacancy."]}, "run_times": {"this_property": ["The learned potential PET-OMat, relaxations of a supercell with a vacancy (89 atoms, 1 defect position): 28 s on 16 vCPUs (AMD EPYC).", "r²SCAN relaxation in a fixed cell, 2 runs (18 k-points): 51 s (90 atoms, 5 steps) and 54 s (89 atoms, 4 steps) on 16 vCPUs (Intel Xeon).", "r²SCAN single point, 4 runs (89 atoms): from 29 s (18 k-points) to 5.5 min (192 k-points) on 16 vCPUs (Intel Xeon), summing to 8.4 min.", "r²SCAN single point, 2 runs (10 atoms): 5 s (162 k-points) and 26 s (1,728 k-points) on 4 vCPUs (AMD EPYC 9R45).", "Together these used 2.9 vCPU-hours.", "Its runs, timed or not, include those on the perfect crystal, but not any shared ones behind its element's energy."]}}